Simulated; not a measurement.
{"formula": "BaAg2Zn5", "space_group": "Immm", "property": "plasma frequency and Fermi velocity", "method": {"name": "r²SCAN", "program": "The DFT code and BoltzTraP2 26.3.1", "known_error": "In our tests on 28 metals, its plasma frequencies missed the measured ones by 13% in the median and were mostly too high, most of all in the magnets Fe and FeSn, at 1.7 and 2.6 times the measured."}, "notes": ["BoltzTraP2 interpolated the bands from 1408 irreducible k-points. The sums over the Fermi surface are at 300 K, without spin–orbit coupling. The plasma frequency is Drude's, unscreened. All electrons are taken to have one mean free path λ, which isn't calculated. Correlations that make electrons heavier are left out."], "values": {"plasma_frequency_eV": 5.21, "rms_fermi_velocity_1e5_m_per_s": 6.66, "resistivity_times_mean_free_path_1e-16_ohm_m2": 13.4, "lowest_plasma_frequency_eV": 4.4, "highest_plasma_frequency_eV": 5.73, "resistivity_times_mean_free_path_along_best_axis_1e-16_ohm_m2": 10.6, "resistivity_times_mean_free_path_along_worst_axis_1e-16_ohm_m2": 18.7}, "structure": {"cell": {"a": 4.331, "b": 7.248, "c": 10.314}, "sites": [["Ba", "2a", 0, 0, 0], ["Ag", "4j", 0.5, 0, 0.2549], ["Zn", "2d", 0.5, 0, 0.5], ["Zn", "8l", 0, 0.1772, 0.3647]], "relaxed_in": "r²SCAN", "starting_structure": "a calculated one from the Alexandria database"}, "ground_state": {"method": "r²SCAN", "program": "dft", "energy_above_hull_meV_per_atom": 127, "magnetic_order": "none"}, "notes_on_the_results": {"notes": ["The plasma frequency is 5.73 eV along a, 5.39 along c and 4.40 along b, with a root mean square of 5.21. On their own k-mesh, these sums have 0.47 states per eV and atom at the Fermi level.", "The resistivity times λ is 10.6 × 10⁻¹⁶ Ω m² along a, 13.3 along c and 18.7 along b, with a harmonic mean of 13.4."]}, "run_times": {"this_property": ["r²SCAN single point with band energies (8 atoms, 288 k-points, bands at 98 k-points): 48 s on 4 vCPUs (Intel Xeon).", "r²SCAN single point with band energies, 6 runs (8 atoms, 288 k-points): from 9 s (bands at 320 k-points) to 41 s (bands at 560 k-points) on 16 vCPUs, summing to 2.5 min.", "BoltzTraP2, band interpolation and Boltzmann transport, 4 runs (8 atoms, 6 bands): from 8 s (98 irreducible k-points) to 20 s (1,408 irreducible k-points) on 4 vCPUs (Intel Xeon), summing to 50 s.", "Together these used 46 vCPU-minutes."]}}